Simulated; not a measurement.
{"formula": "Na2CdIrCl8", "space_group": "P2/m", "property": "magnetic ordering temperature, exchange couplings and magnons", "method": {"name": "r²SCAN+rVV10 fit to collinear orders' energies, with a classical Monte Carlo", "program": "The DFT code and UppASD 6.0.2", "known_error": "On insulators in our tests, it came within a quarter of the measured ordering temperature for 8 of 17, and was mostly too high."}, "notes": ["These values belong to the calculated collinear order, which may well not be the real one, and another order would have others.", "The couplings are from the energies of collinear orders, with the relaxed crystal held. 14 runs were made, in cells of up to 24 atoms. The k-meshes have 32 to 36 points.", "The Curie–Weiss temperature is much rougher than an ordering temperature, and can have the wrong sign where couplings compete.", "A coupling's neighbours are the number of such pairs that an atom of its first site has, on average.", "With the same couplings, quantum spins S would have mean-field and Curie–Weiss temperatures (S + 1)/S times as large as these classical ones.", "The values leave out spin–orbit coupling.", "The remaining notes are on the crystal's structure and ground state.", "Without a U, the gap in r²SCAN+rVV10 of a compound with moments on an open d shell can be several times too narrow.", "The magnetic orders were compared without spin–orbit coupling, which is strong on Ir, and can change which is lowest.", "r²SCAN+rVV10 can choose the wrong magnetic order, or give one to a crystal that really has none."], "caution": "Some of these results are doubtful; see the notes after them.", "structure": {"cell": {"a": 5.864, "b": 7.9, "c": 6.194, "beta": 92.51}, "sites": [["Na", "2i", 0, 0.2512, 0], ["Cd", "1g", 0.5, 0, 0.5], ["Ir", "1h", 0.5, 0.5, 0.5], ["Cl", "2m", 0.2445, 0, 0.1757], ["Cl", "2n", 0.2793, 0.5, 0.1819], ["Cl", "4o", 0.2724, 0.2869, 0.6391]], "relaxed_in": "r²SCAN+rVV10", "starting_structure": "a calculated one from the Alexandria database"}, "values": {"neel_temperature_K": 9.9, "mean_field_temperature_K": 36, "curie_weiss_temperature_K": -28, "model_keeps_the_order": true, "magnon_bandwidth_meV": 21, "fastest_magnon_speed_km_per_s": 17, "mean_spins_with_what_they_induce_μB": {"Ir": 1.0}, "chief_couplings": [{"pair": "Ir–Ir", "distance_Å": 6.19, "neighbours": 2, "spins": "opposed", "J_meV": -4.15}, {"pair": "Ir–Ir", "distance_Å": 8.34, "neighbours": 2, "spins": "parallel", "J_meV": 0.51}]}, "ground_state": {"method": "r²SCAN+rVV10", "program": "dft", "energy_above_hull_meV_per_atom": 56, "magnetic_order": "antiferromagnetic"}, "notes_on_the_results": {"notes": ["They are fitted to E = −Σ J e·e over pairs of unit vectors, so a positive J favours parallel spins. There are 4 couplings, out to 8.3 Å, which take in those of longer bonds. Of the couplings, 2 are too small to tell from none, and taken as none. The fit misses the energies by 0.35 meV per spin, where those energies span 9.7 meV per spin. So large a misfit could hide weak couplings that matter, so the results are rough.", "All of one atom's couplings add up to: Ir +9.32 meV. In such a sum each counts as positive where it favours this order. In the model, parallel spins lie 8.3 meV per spin above this order, with the structure held.", "In the model this order is stable against every small turn, so no spiral, canting or other order lies lower.", "In one direction its order has next to no stiffness, since its layers or chains are hardly coupled or since couplings cancel, and a lone layer or chain of such spins never quite orders. So the Monte Carlo's figure is only an estimate: the temperature at which the order spreads across the finite sample that was simulated, or across one of its layers. Whether and where the real crystal orders would depend on its anisotropy and on quantum fluctuations, which are left out.", "The magnons are from linear spin-wave theory without anisotropy. The long waves' speed in the slowest direction couldn't be settled."]}, "run_times": {"this_property": ["r²SCAN+rVV10 single point, 14 runs (24 atoms, spin-polarised): from 12 s to 31 s (both of those: 32 k-points) on 16 vCPUs (Intel Xeon), summing to 4.2 min.", "UppASD, classical Heisenberg Monte Carlo temperature scan with the model's ground state and spin waves (2 spins and 4 couplings per cell, supercells of some thousands of spins): 30 s on 16 vCPUs (Intel Xeon).", "Together these used 75 vCPU-minutes."]}}